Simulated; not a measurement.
{"formula": "La2Au3Ge", "space_group": "Pmm2", "property": "plasma frequency and Fermi velocity", "method": {"name": "r²SCAN", "program": "The DFT code and BoltzTraP2 26.3.1", "known_error": "In our tests on 28 metals, its plasma frequencies missed the measured ones by 13% in the median and were mostly too high, most of all in the magnets Fe and FeSn, at 1.7 and 2.6 times the measured."}, "notes": ["BoltzTraP2 interpolated the bands from 1578 irreducible k-points. The sums over the Fermi surface are at 300 K, without spin–orbit coupling. The plasma frequency is Drude's, unscreened. All electrons are taken to have one mean free path λ, which isn't calculated. Correlations that make electrons heavier are left out."], "values": {"plasma_frequency_eV": 3.57, "rms_fermi_velocity_1e5_m_per_s": 4.7, "resistivity_times_mean_free_path_1e-16_ohm_m2": 20.2, "lowest_plasma_frequency_eV": 2.9, "highest_plasma_frequency_eV": 4.39, "resistivity_times_mean_free_path_along_best_axis_1e-16_ohm_m2": 13.5, "resistivity_times_mean_free_path_along_worst_axis_1e-16_ohm_m2": 37.1}, "structure": {"cell": {"a": 3.845, "b": 4.551, "c": 8.231}, "sites": [["La", "1a", 0, 0, 0], ["La", "1b", 0, 0.5, 0.4985], ["Au", "1c", 0.5, 0, 0.3399], ["Au", "1c", 0.5, 0, 0.6765], ["Au", "1d", 0.5, 0.5, 0.1505], ["Ge", "1d", 0.5, 0.5, 0.8294]], "relaxed_in": "r²SCAN", "starting_structure": "a calculated one from the Alexandria database"}, "ground_state": {"method": "r²SCAN", "program": "dft", "energy_above_hull_meV_per_atom": 30, "magnetic_order": "none"}, "notes_on_the_results": {"notes": ["The plasma frequency is 4.39 eV along a, 3.25 along b and 2.90 along c, with a root mean square of 3.57. On their own k-mesh, these sums have 0.53 states per eV and atom at the Fermi level.", "The resistivity times λ is 13.5 × 10⁻¹⁶ Ω m² along a, 21.1 along b and 37.1 along c, with a harmonic mean of 20.2.", "The remaining notes are on the crystal's structure and ground state.", "Another structure of this formula, one from Alexandria in space group Fmmm, lies 12 meV per atom below the crystal."]}, "run_times": {"this_property": ["r²SCAN single point with band energies (6 atoms, 320 k-points, bands at 100 k-points): 30 s on 4 vCPUs (AMD EPYC).", "r²SCAN single point with band energies, 6 runs (6 atoms, 320 k-points): from 10 s (bands at 245 k-points) to 33 s (bands at 1,578 k-points) on 16 vCPUs, summing to 1.7 min.", "BoltzTraP2, band interpolation and Boltzmann transport, 4 runs (6 atoms, 6 bands): from 3 s (100 irreducible k-points) to 14 s (1,578 irreducible k-points) on 4 vCPUs (AMD EPYC), summing to 26 s.", "Together these used 31 vCPU-minutes."]}}